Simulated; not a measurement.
{"formula": "Ho(OH)3", "space_group": "P6_3/m", "property": "Seebeck coefficient against doping and temperature", "of": {"carriers": "electrons"}, "method": {"name": "Boltzmann equation at a constant relaxation time, on r²SCAN's bands with spin–orbit coupling", "program": "VASP 6.6.1 and BoltzTraP2 26.3.1", "known_error": "In our only tests with gaps over 1 eV in r²SCAN, on three oxides and TiCoSb, whose gaps reach 2.2 eV, it fell short of all 14 measured coefficients, typically by a third."}, "notes": ["The bands are VASP's, with its own PAW files, since our DFT code can't give spin–orbit coupling with the PAW files that we made to hold 4f in the core. So their gap without the coupling can differ from the ground state's.", "BoltzTraP2 interpolated the bands from 72 k-points that symmetry leaves distinct, and misses further points near the edges by about 1 meV.", "Each mass is that of one parabolic band with as many electrons and the same conductivity or Seebeck coefficient.", "The values without an axis are for grains of all orientations side by side.", "While one sign of carrier conducts, the coefficient depends on how the relaxation time changes with energy, and not on its length. The second set of values has scattering in proportion to the density of states, which in doped crystals missed measurements by more, nearly always falling short, and sometimes had the wrong sign.", "The highest power factor is sought among the dopings of 10¹⁷ to 10²¹ per cm³ that give the coefficient the carriers' own sign, and leave the Fermi level within 0.5 eV of the gap.", "Doping only moves the Fermi level in the static crystal's bands, which is crude at 10²¹ per cm³. Phonon drag and polarons are left out, and whether the crystal can be so doped or so heated isn't calculated.", "The remaining notes are on the crystal's structure and ground state.", "Ho is calculated as trivalent, with its 4f electrons held in the core, so their moment and levels are left out. Its PAW file is pslibrary's, regenerated with an added f projector that was set by agreement with VASP.", "The gap in r²SCAN is usually too narrow, but the 4f levels that are left out, above all Pr's and Tb's, can really lie inside a wide gap, and make the real one narrower still."], "caution": "Some of these results are doubtful; see the notes after them.", "values": {"net_doping_per_cm3": [1e+18, 1e+19, 1e+20, 1e+21], "seebeck_coefficient_microvolt_per_K": {"300 K": [-421, -229, -78, null], "600 K": [-512, -316, -139, -37], "900 K": [-567, -370, -184, -54]}, "seebeck_coefficient_with_scattering_by_density_of_states_microvolt_per_K": {"300 K": [-369, -182, -48, null], "600 K": [-459, -264, -94, 0], "900 K": [-510, -313, -130, -3]}, "seebeck_coefficient_by_axis_microvolt_per_K": {"a": {"300 K": [-420, -228, -78, null], "600 K": [-511, -315, -138, -32], "900 K": [-565, -368, -181, -46]}, "c": {"300 K": [-421, -229, -79, null], "600 K": [-514, -318, -141, -44], "900 K": [-570, -373, -188, -66]}}, "conductivity_over_relaxation_time_1e18_per_ohm_m_s": {"300 K": [0.048, 0.48, 4.4, null], "600 K": [0.045, 0.45, 4.3, 29], "900 K": [0.042, 0.42, 4.0, 28]}, "conductivity_over_relaxation_time_by_axis_1e18_per_ohm_m_s": {"a": {"300 K": [0.046, 0.46, 4.3, null], "600 K": [0.043, 0.43, 4.1, 27], "900 K": [0.04, 0.4, 3.8, 25]}, "c": {"300 K": [0.051, 0.51, 4.8, null], "600 K": [0.048, 0.48, 4.6, 34], "900 K": [0.046, 0.46, 4.4, 33]}}, "fermi_level_above_the_conduction_band_bottom_eV": {"300 K": [-0.06, 0.01, 0.13, null], "600 K": [-0.18, -0.06, 0.11, 0.5], "900 K": [-0.32, -0.14, 0.08, 0.48]}, "conductivity_mass_in_electron_masses": {"300 K": [0.59, 0.59, 0.64, null], "600 K": [0.62, 0.63, 0.66, 0.96], "900 K": [0.67, 0.67, 0.7, 1.0]}, "seebeck_mass_in_electron_masses": {"300 K": [0.57, 0.57, 0.58, null], "600 K": [0.58, 0.58, 0.59, 0.61], "900 K": [0.59, 0.59, 0.6, 0.61]}, "highest_power_factor_over_relaxation_time_1e10_W_per_m_K2_s": {"300 K": 3.0, "600 K": 8.2, "900 K": 14}, "doping_at_that_power_factor_per_cm3": {"300 K": 4e+19, "600 K": 1e+20, "900 K": 2e+20}, "seebeck_coefficient_at_that_power_factor_microvolt_per_K": {"300 K": -136, "600 K": -139, "900 K": -146}, "gap_of_these_bands_eV": 4.33}, "structure": {"cell": {"a": 6.231, "c": 3.501}, "sites": [["Ho", "2c", "1/3", "2/3", 0.25], ["O", "6h", 0.396, 0.0842, 0.25], ["H", "6h", 0.2764, 0.1389, 0.25]], "relaxed_in": "r²SCAN", "starting_structure": "a measured one from the Crystallography Open Database"}, "ground_state": {"method": "r²SCAN", "program": "our DFT code", "energy_above_hull_meV_per_atom": 0, "magnetic_order_without_4f_moments": "none"}, "notes_on_the_results": {"notes": ["The bands have a gap of 4.33 eV, against a gap of 4.34 eV without spin–orbit coupling. The 4f electrons of Ho are held in the core. That leaves out their moments, which would scatter the carriers, and their levels, which may lie in the gap and trap them.", "Within 0.3 eV of their bottom, the conduction bands have minima at Γ (one valley).", "A null Seebeck coefficient at one doping is where the Fermi level would lie over 0.5 eV beyond the gap, which wasn't calculated.", "The remaining notes are on the crystal's structure and ground state.", "Learned potentials relaxed some other structures of this formula and put them higher, and DFT didn't calculate them, so one may still be lower."]}, "run_times": {"this_property": ["VASP, r²SCAN single point, 2 runs (14 atoms): 32 s (54 k-points, light settings) and 65 s (225 k-points) on 4 vCPUs (Intel Xeon).", "VASP, r²SCAN single point with band energies (14 atoms, 112 k-points, bands at 94 k-points): 3.1 min on 4 vCPUs (Intel Xeon).", "VASP, r²SCAN+SOC single point with band energies, 2 runs (14 atoms, 112 k-points): 5.3 min (bands at 48 k-points) and 5.7 min (bands at 44 k-points) on 16 vCPUs.", "BoltzTraP2, band interpolation and Boltzmann transport (14 atoms, 5 bands, 72 irreducible k-points): 5 s on 4 vCPUs (Intel Xeon).", "BoltzTraP2, band interpolation and search for valleys (14 atoms, 5 bands, 72 irreducible k-points): 2 s on 4 vCPUs (Intel Xeon).", "Together these used 3.3 vCPU-hours."]}}